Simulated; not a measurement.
{"formula": "CaAg8Te6", "space_group": "R-3", "property": "band gap", "method": {"name": "HSE06, without phonons or spin–orbit coupling, but for the values that name the coupling", "program": "dft", "known_error": "In our tests HSE06 closed several narrow gaps, of up to 0.3 eV, and an optical one of 0.75 eV. A zero can also be false where the real crystal has a lower symmetry."}, "notes": ["The calculation keeps the crystal's symmetry, so it could miss a gap that needs orbitals or charges to order, or atoms to pair."], "values": {"band_gap_eV": 0.0, "band_gap_with_spin_orbit_eV": 0.0}, "structure": {"cell": {"a": 7.667, "c": 22.385}, "sites": [["Ag", "6c", 0, 0, 0.4342], ["Ag", "18f", 0.0296, 0.2585, 0.1387], ["Ca", "3a", 0, 0, 0], ["Te", "18f", 0.0002, 0.2992, 0.2632]], "relaxed_in": "r²SCAN+rVV10", "starting_structure": "a calculated one from the Alexandria database"}, "ground_state": {"method": "r²SCAN+rVV10", "program": "dft", "energy_above_hull_meV_per_atom": 60, "band_gap_eV": 0.0, "band_gap_with_spin_orbit_eV": 0.0, "magnetic_order": "none"}, "notes_on_the_results": {"notes": ["When HSE06 is made self-consistent with spin–orbit coupling, there is still no gap.", "The remaining notes are on the crystal's structure and ground state.", "The ground state's Fermi level lies about 0.6 eV below a gap of about 0.9 eV, with 2 holes between them for every 15 atoms."]}, "run_times": {"this_property": ["HSE06 single point with band energies (15 atoms, 50 k-points, bands at 6 k-points): 2.3 min on 16 vCPUs (Intel Xeon Platinum 8488C).", "HSE06 single point (15 atoms, 50 k-points): 43 s on 16 vCPUs (Intel Xeon).", "r²SCAN+SOC single point with band energies (15 atoms, 81 k-points, with a search for the band edges over many further k-points): 72 s on 16 vCPUs (Intel Xeon).", "HSE06+SOC single point with band energies (15 atoms, 50 k-points, bands at 1 k-point): 16 min on 16 vCPUs (Intel Xeon).", "r²SCAN single point (15 atoms, 25 k-points): 10 s on 4 vCPUs (Intel Xeon).", "r²SCAN single point (15 atoms, 245 k-points): 8 s on 16 vCPUs (AMD EPYC).", "r²SCAN single point with band energies (15 atoms, 5×5×5 k-mesh, bands at 112 k-points): 50 s on 16 vCPUs (Intel Xeon).", "Together these used 5.5 vCPU-hours."]}}